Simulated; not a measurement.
{"formula": "V3NiRh4", "space_group": "Pmma", "property": "electric field gradients and quadrupole couplings", "method": {"name": "r²SCAN", "program": "our DFT code", "known_error": "In our tests on 74 crystals, none a known magnet or with a U, 83 quadrupole couplings lay typically 10% from the measured ones, but small ones can be far off, and in four salts with nearly degenerate d orbitals Fe's Mössbauer splittings were mostly 1.6 to 3 times too large."}, "notes": ["The gradients are for atoms at rest. Vzz is the tensor's principal value of largest size. A coupling is the size of eQVzz/h, for the isotope's tabulated quadrupole moment Q (Stone, IAEA, INDC(NDS)-0833, 2021). A site's number counts its element's sites in the structure's order.", "The gradient at Ni is less sure than the known error says. In our repeats of gradients over 0.3 × 10²¹ V/m² that passed our other checks, our DFT code's and VASP's sizes differed by over a quarter at 17 of 48 sites of Ni and 12 of 44 of Ir, against 4% of all others.", "The gradients are those of the magnetic state, whose order, uneven filling of the orbitals or slight distortion can give a site a gradient or an asymmetry that the structure's symmetry forbids. Where it makes a site's atoms differ, the largest is given. An NQR line leaves out the hyperfine field of that order, which would split it.", "The remaining notes are on the crystal's structure and ground state.", "r²SCAN can give a metal moments that are too large, or that the real one lacks, and can choose the wrong order."], "caution": "Some of these results are doubtful; see the notes after them.", "values": {"sites": {"V1": {"Vzz_1e21_V_per_m2": 2.33, "asymmetry": 0.41, "Vzz_axis": "along b (towards a neighbouring Ni)", "isotope": "51V", "quadrupole_coupling_size_MHz": 2.92, "highest_NQR_line_MHz": 0.616}, "V2": {"Vzz_1e21_V_per_m2": 0.45, "asymmetry": 0.6, "Vzz_axis": "along c", "isotope": "51V", "quadrupole_coupling_size_MHz": 0.572, "highest_NQR_line_MHz": 0.118}, "V3": {"Vzz_1e21_V_per_m2": 1.02, "asymmetry": 0.07, "Vzz_axis": "along a", "isotope": "51V", "quadrupole_coupling_size_MHz": 1.28, "highest_NQR_line_MHz": 0.275}, "Ni": {"Vzz_1e21_V_per_m2": -3.38, "asymmetry": 0.56, "isotope": "61Ni", "quadrupole_coupling_size_MHz": 13.2, "highest_NQR_line_MHz": 6.96}, "Rh1": {"Vzz_1e21_V_per_m2": 5.98, "asymmetry": 0.0}, "Rh2": {"Vzz_1e21_V_per_m2": 3.97, "asymmetry": 0.06}}}, "structure": {"cell": {"a": 8.491, "b": 5.449, "c": 4.531}, "sites": [["V", "2a", 0, 0, 0], ["V", "2e", 0.25, 0, 0.3568], ["V", "2f", 0.25, 0.5, 0.3317], ["Ni", "2b", 0, 0.5, 0], ["Rh", "4h", 0, 0.2513, 0.5], ["Rh", "4k", 0.25, 0.257, 0.8597]], "relaxed_in": "r²SCAN", "starting_structure": "a calculated one from the Alexandria database"}, "ground_state": {"method": "r²SCAN", "program": "our DFT code", "energy_above_hull_meV_per_atom": 35, "magnetic_order": "antiferromagnetic"}, "notes_on_the_results": {"notes": ["At V2, a coarser mesh of k-points changes the gradient by 10%.", "By Löwdin's projections, V1's d orbitals hold 3.85 electrons, and dxy + dx²−y² − (dxz + dyz)/2 − dz² is +0.18, with z along the axis of Vzz; V2's d orbitals hold 3.83 electrons, and dxy + dx²−y² − (dxz + dyz)/2 − dz² is +0.05, with z along the axis of Vzz; V3's d orbitals hold 3.85 electrons, and dxy + dx²−y² − (dxz + dyz)/2 − dz² is +0.10, with z along the axis of Vzz. These counts move charge from anions to cations, so they compare only between sites with like neighbours, and to about 0.03 electron. A positive imbalance makes Vzz more positive, but uneven p orbitals, which aren't counted, often outweigh it.", "At Ni, Rh1 and Rh2, a coarser mesh of k-points may change the gradient by up to a quarter, or by 0.04 × 10²¹ V/m² where it is small."]}, "run_times": {"this_property": ["Our DFT code, r²SCAN single point with electric field gradients, 2 runs (32 atoms, spin-polarised): 3.4 min (128 k-points) and 5.5 min (250 k-points) on 16 vCPUs (AMD EPYC).", "Our DFT code, r²SCAN single point (32 atoms, 224 k-points, spin-polarised): 6.1 min on 16 vCPUs (AMD EPYC).", "Together these used 4.0 vCPU-hours."]}}